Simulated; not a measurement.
{"formula": "C12H12CrO6", "space_group": "R3c", "property": "relaxed structure and formation energy", "method": {"name": "r²SCAN+rVV10", "program": "dft", "known_error": "On molecular and organic crystals with hydrogen in our tests, none with a Hubbard U, it put 14 formation energies 0.1 eV per atom below their measured enthalpies, and made volumes 5% too small, on average. Its competing phases and elements may have used any of our builds. Put on one zero, their energies agreed within 0.13 meV per atom in nine of ten, but about one magnetic run in fifty ended in another state."}, "notes": ["The hull is built from a list of measured and predicted phases of these elements, in the same method. Most of those were relaxed by a learned potential and then loosely by DFT, which in a few left the potential's cell as it was.", "In our tests the cohesive energies of 22 transition metals missed by 0.4 eV per atom on average, and a compound carries its elements' errors in proportion.", "The formation energy leaves out zero-point energy, which matters with so much hydrogen.", "The cohesive energy is relative to free atoms, and not to free molecules.", "An organic compound can lie far above the hull and still keep, since its bonds change only over high barriers.", "The groups are judged by their atoms' distances, and leave out bonds to metals.", "A label such as H1 counts that element's sites, in the structure's order.", "Our list of phases has no other structure of this formula, so none was compared.", "In a crystal of molecules, the gap in r²SCAN+rVV10 was typically 35 to 45% narrower than by G₀W₀ in our tests."], "values": {"formation_energy_eV_per_atom": -0.366, "energy_above_hull_meV_per_atom": 336, "cohesive_energy_eV_per_atom": 4.93, "band_gap_eV": 3.67, "gap_is_direct": false, "least_direct_gap_eV": 3.69, "density_g_per_cm3": 1.71, "volume_Å3_per_atom": 9.56, "magnetic_order": "none", "covalent_groups_of_non_metals_per_formula_unit": {"C9H12O3": 1, "CO": 3}, "dimensions_of_bonding": 0, "is_polar": true, "nearest_neighbours_Å": {"H–C": 1.08, "C–O": 1.17, "Cr–C": 1.81}, "neighbours": {"Cr": "9 C (3 at 1.81, 3 at 2.25 and 3 at 2.28 Å)", "H1, H2, H3 and H4": "1 C at 1.08 to 1.09 Å", "C1": "3 H (1 at 1.08 and 2 at 1.09 Å) and 1 O at 1.44 Å", "C2": "1 O at 1.17 Å and 1 Cr at 1.81 Å (O–C–Cr 178°)", "C3": "1 O at 1.34 Å, 2 C at 1.41 and 1.42 Å and 1 Cr at 2.28 Å", "C4": "1 H at 1.08 Å, 2 C at 1.41 and 1.42 Å (C–C–C 119°) and 1 Cr at 2.25 Å", "O1": "1 C at 1.17 Å", "O2": "2 C at 1.34 and 1.44 Å (117° apart)"}, "lowest_mixture_of_other_formulas": [{"formula": "C", "share_of_atoms": 0.363}, {"formula": "H2O", "space_group": "R-3", "share_of_atoms": 0.29, "formation_energy_eV_per_atom": -1.067, "structure_is_from": "the Materials Project"}, {"formula": "Cr(OH)3", "space_group": "R-3", "share_of_atoms": 0.226, "formation_energy_eV_per_atom": -1.597, "structure_is_by_analogy": true}, {"formula": "CH4", "space_group": "I-43m", "share_of_atoms": 0.121, "formation_energy_eV_per_atom": -0.258, "structure_is_from": "the Materials Project"}], "energy_above_that_mixture_meV_per_atom": 336}, "structure": {"cell": {"a": 12.534, "c": 13.065}, "sites": [["Cr", "6a", 0, 0, 0.0029], ["H", "18b", 0.0159, 0.389, 0.096], ["H", "18b", 0.0311, 0.3044, 0.2926], ["H", "18b", 0.1675, 0.4208, 0.3524], ["H", "18b", 0.2081, 0.4371, 0.0391], ["C", "18b", 0.006, 0.4306, 0.0259], ["C", "18b", 0.0475, 0.136, 0.0808], ["C", "18b", 0.0579, 0.1293, 0.8659], ["C", "18b", 0.1302, 0.0577, 0.369], ["O", "18b", 0.0792, 0.2255, 0.1285], ["O", "18b", 0.082, 0.5198, 0.5293]], "relaxed_in": "r²SCAN+rVV10", "before_relaxation": {"source": "a measured one from the Crystallography Open Database", "space_group": "R3c", "cell": {"a": 12.689, "c": 13.38}, "sites": [["Cr", "6a", 0, 0, 0], ["H", "18b", 0.018, 0.3952, 0.0868], ["H", "18b", 0.0337, 0.299, 0.3012], ["H", "18b", 0.1528, 0.4096, 0.3502], ["H", "18b", 0.2134, 0.4497, 0.0439], ["C", "18b", 0.0091, 0.4317, 0.0251], ["C", "18b", 0.0478, 0.1361, 0.0786], ["C", "18b", 0.0585, 0.1282, 0.867], ["C", "18b", 0.1293, 0.0585, 0.3698], ["O", "18b", 0.0784, 0.2222, 0.1262], ["O", "18b", 0.0841, 0.522, 0.5307]]}}, "measured": ["Measured at 100 K: a = 12.689 Å and c = 13.380 Å (Zeller and Hunter, Acta Crystallographica E, 2003; COD 2202597). The relaxed volume is 4.7% smaller. In the measured cell, the relaxed fractional coordinates put every atom but H within 0.05 Å of its measured place, and every H within 0.17 Å. A measured place of H is often rough, above all where it was found with X-rays, which hardly see H and put it too near the atom that it is bonded to."], "notes_on_the_results": {"notes": ["DFT reaches this structure both by itself and after a learned potential has taken the relaxation's first steps. No distortion of lower symmetry was looked for, except any that an order of spins or orbitals brings, so the crystal may be unstable against one.", "The strongest bonds, judged by their lengths, form separate CrH₁₂C₁₂O₆ groups, and the shortest contact between those is H–H at 2.52 Å. Between atoms other than H it is O–O at 3.15 Å.", "The formation energy is relative to antiferromagnetic bcc Cr, H₂ molecules, graphite and O₂ molecules.", "No moments survive from a start with parallel spins.", "The band gap is indirect, from Γ to the zone-boundary point k = (0.5, 0.5, 0). The least direct gap lies at Γ. Here k is in the reciprocal axes of the conventional cell."]}, "run_times": {"relaxation_and_ground_state": ["The learned potential PET-OMat, first guess at the structure, which DFT may not use (62 atoms): 28 s on 4 vCPUs (Intel Xeon).", "r²SCAN+rVV10 single point, 2 runs (62 atoms, 3×3×3 k-mesh, spin-polarised): 24 to 40 s each on 16 vCPUs (Intel Xeon).", "r²SCAN+rVV10 relaxation, 5 runs (62 atoms): from 18 s (3×3×3 k-mesh, 2 steps) to 39 s (3×3×3 k-mesh, 9 steps) on 16 vCPUs, summing to 2.3 min.", "r²SCAN+rVV10 single point with band energies, 2 runs (62 atoms, 3×3×3 k-mesh): 44 s (bands at 33 k-points) and 55 s (bands at 31 k-points) on 16 vCPUs (Intel Xeon).", "Together these used 83 vCPU-minutes."]}}